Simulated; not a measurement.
{"formula": "GaP", "space_group": "P6_3mc", "property": "piezoelectric response", "method": {"name": "r²SCAN, from the Berry phases and stresses of strained cells, the Born charges and the vibrations at Γ, at 0 K", "program": "dft", "known_error": "In our tests of r²SCAN on three crystals like wurtzite, d₃₃ was 2 to 20% from the measured one, and a soft crystal's coefficients, or those whose electrons' and atoms' parts largely cancel, can be much further off."}, "notes": ["The coefficients are the independent ones of one domain, in Voigt's notation, with x along a and y in the plane of a and b. e is for a held strain, and d for a free crystal.", "The remaining notes are on the crystal's structure and ground state.", "The gap in r²SCAN is typically 20 to 30% too narrow, by our tests."], "caution": "Some of these results are doubtful; see the notes after them.", "values": {"largest_longitudinal_e_C_per_m2": 0.21, "largest_longitudinal_d_pC_per_N": 1.1, "largest_shear_d_pC_per_N": 1.2, "size_of_hydrostatic_d_pC_per_N": 0.5, "largest_longitudinal_g_mV_m_per_N": 11.1, "largest_thickness_coupling_k2_percent": 0.2, "largest_shear_thickness_coupling_k2_percent": 0.1, "largest_clamped_film_e31f_C_per_m2": 0.07, "largest_harvesting_figure_GPa": 0.1, "e_C_per_m2": {"e15": 0.02, "e31": 0.03, "e33": -0.21}, "d_pC_per_N": {"d15": 0.3, "d31": 0.3, "d33": -1.1}, "elastic_constants_GPa": {"C11": 171, "C12": 53.9, "C13": 34.6, "C33": 200, "C44": 46.8}}, "structure": {"cell": {"a": 3.843, "c": 6.334}, "sites": [["Ga", "2b", "1/3", "2/3", 0], ["P", "2b", "1/3", "2/3", 0.3739]], "relaxed_in": "r²SCAN", "starting_structure": "a calculated one from the Open Quantum Materials Database"}, "ground_state": {"method": "r²SCAN", "program": "dft", "energy_above_hull_meV_per_atom": 10, "magnetic_order": "none"}, "notes_on_the_results": {"notes": ["The longitudinal e is largest in size along c, at −0.21 C/m². Of that, −0.89 comes from the electrons with the atoms held, and +0.68 from the atoms' shifts, which follow the vibration at 357 cm⁻¹ (69% P and 31% Ga, by kinetic energy).", "A plate's most nearly longitudinal thickness vibration has a coupling k² of up to 0.2%, with the plate's normal along c. Along it, the static permittivity with the cell held is 11.6, and the stiffness against stretching is 200 GPa. A shear thickness vibration's k² is up to 0.1%, with the normal along any direction 40° from c.", "In a film that its substrate holds in the plane, the transverse coefficient e₃₁,f, which is the charge on its faces for a stretch in the plane, is up to 0.07 C/m² in size, with the film's normal along any direction 64° from c. The harvesting figure e₃₁,f²/ε is up to 0.1 GPa, with the normal along any direction 64° from c, where the film's relative permittivity is 11.0.", "In size, the largest longitudinal d is 1.1 pC/N, along c. The largest voltage coefficient g of a plate with electrodes on its faces, which is d over the free crystal's permittivity, both along its normal, is 11.1 mV m/N, along c. The largest shear coefficient of any cut is 1.2 pC/N in size, with the field along any direction 33° from c, and the shear in a plane that contains the field. The hydrostatic coefficient, which is the polarisation that an equal pressure on all sides gives, is 0.5 pC/N in size. For a field along the polar axis, in whichever sense gives the larger result, the least of the three principal strain coefficients is −0.3 pC/N. That is no further from zero than its error of 0.8 pC/N, so its sign isn't settled.", "The electrons' and the atoms' parts largely cancel, so e and the figures that follow from it are rough.", "The remaining notes are on the crystal's structure and ground state.", "The crystal lies 10 meV per atom above another structure of this formula, a measured one (COD 9008846) in space group F-43m."]}, "run_times": {"this_property": ["r²SCAN DFPT Γ-point phonons, permittivity and Born charges with their ground state (4 atoms, 245 k-points, 1,568-point k-mesh for the field's response in a reduced basis): 2.5 min on 4 vCPUs (AMD EPYC).", "r²SCAN single point with Berry-phase polarisation, 5 runs (4 atoms, 486 k-points): 9 to 19 s each on 4 vCPUs (AMD EPYC), summing to 66 s.", "Together these used 14 vCPU-minutes."]}}